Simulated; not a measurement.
{"material": "amorphous SiO₂/largely crystalline HfO₂ with an oxide layer of 50% Gd and 50% Zr", "family": "dipole layers between amorphous silica and largely crystalline hafnia", "design": {"dopant": "Gd", "codopant": "Zr", "share": 50}, "added_cations_1e14_per_cm2": {"Gd": 3.63, "Zr": 3.63}, "method": "Learned potentials made this structure. NEP89 quenched the two films, and PET-MAD relaxed them, and then, with every mass set to 25 u, melted the middle of the stack at 5000 K, held it at 3200 K for 4.5 ps, cooled it to 1400 K in 9 ps and then to 100 K, and relaxed it. r²SCAN in VASP at 420 eV (PAW, Γ point, dipole correction) then relaxed it for up to 12 steps, towards 0.12 eV/Å. Atoms tagged 0 stayed where the potentials put them, and those tagged 2 moved as one body. A threshold shift is the vacuum step of a blank, which is the same stack with a layer of HfO₂, less this stack's. The learned potential is poor for open 4f shells, so it melted Y in place of Gd, and only the DFT relaxation tells the two apart. There Gd is trivalent, with its 4f electrons held in the core, so their levels are left out of the gap. Our DFT code has no PAW file of Eu, Gd or Yb with 4f in the core, so VASP calculated these cells. The undoped ones are our DFT code's.", "check_against_measurements": "This method missed its check: for six elements, differences between mean shifts were 0.32 V off, where 0.25 was allowed and predicting no change gives 0.44. That supports a large change's direction, and not its size. The other quantities are unchecked. Measured with Gd alone, in other stacks: about −0.35 V from a cap of unknown dose, though +0.11 V without the gate's silicon overlayer (Caraveo-Frescas et al., Applied Physics Letters, 2012). No measured shift was compared for Zr.", "limits": "There is no silicon channel, gate metal or fixed charge, and the layer was put at the interface by hand. The potentials have no explicit long-range electrostatics. PET-MAD's energies favour large dipoles more than r²SCAN's do, so it probably exaggerates differences between layers. The slab's free faces can set its gap. The melt's height is fixed by an assumed volume for each oxide, which the added thickness mostly repeats.", "note": "This is one small glass. Its step scatters from glass to glass by 0.6 to 1.2 V, depending on the layer, so only the mean of many is a prediction. A state's shares are of its weight inside VASP's PAW spheres, and another division would give other shares.", "zero_of_the_shifts": "The blank only adds HfO₂ to HfO₂, which should shift nothing, yet its vacuum step lies 0.26 ± 0.05 V from that of the stack with no layer, for an unknown cause. So the zero of these shifts is unsure by about that much, and those from the blank were mostly more negative than the measured ones. This layer's mean shift is negative from the blank and positive from the stack with no layer, so the calculation doesn't show which way it moves a threshold.", "threshold_shift_of_all_cells_V": {"mean": -0.202, "standard_error": 0.063, "cells": 128, "mean_from_the_stack_with_no_layer": 0.063}, "r2SCAN": {"vacuum_step_hafnia_less_silica_eV": -1.698, "slab_gap_eV": 3.994, "highest_filled_state_shares": {"Si": 0.0, "O": 0.96, "Hf": 0.02, "Gd": 0.01, "Zr": 0.01}, "lowest_empty_state_shares": {"Si": 0.0, "O": 0.14, "Hf": 0.86, "Gd": 0.0, "Zr": 0.0}, "threshold_shift_V": 0.097, "largest_force_left_eV_per_angstrom": 0.074, "dopants": {"Gd": {"effective_coordination_number": 4.99, "oxygen_bond_angstrom": 2.266, "share_of_its_oxygens_on_Si": 0.06, "share_of_its_oxygens_on_Hf": 0.82}, "Zr": {"effective_coordination_number": 5.27, "oxygen_bond_angstrom": 2.063, "share_of_its_oxygens_on_Si": 0.38, "share_of_its_oxygens_on_Hf": 0.57}}, "Si_O_Si_bridges": 43, "oxygens_on_one_Si": 10, "O_O_bonds": 0}, "structure_from_the_learned_potentials": {"cell_angstrom": [10.5, 10.5, 29.0], "elements": "Si Si Si Si O Si O O O O O O O O Si O Si O O O O Si Si O Si O Si Si O Si O Si O O Si O O Si Si O Si O O O Si O Si O O O O O O O O Si O O O Si O O O O O O Si O O O Si O O O O Hf Hf Hf O O Hf O Hf O Hf O O Hf O O Hf Hf O O Hf Hf O O Hf Hf O O O O Hf O O Hf O Hf O O Hf O O O O O O O Hf O O O O Hf Hf O O O O O Hf Hf O O O O O O O O Hf Hf Gd O Gd O Zr Gd O Zr O O O O Zr O O O Zr O O O Gd O", "tags": "1011010101001010100110011001000000101001000111001101111100101101010111101222222221111221111221211111112211122121212122121112112122111222121222221111111111111111111111", "positions_angstrom": [[5.195, 9.624, 11.876], [0.029, 0.477, 6.265], [6.32, 3.811, 11.967], [1.394, 0.96, 9.89], [0.359, 4.674, 5.626], [10.069, 3.399, 10.766], [9.82, 3.483, 7.648], [9.361, 0.093, 12.584], [0.684, 6.24, 7.836], [8.464, 8.058, 12.144], [0.181, 1.954, 5.614], [3.672, 9.9, 7.918], [0.259, 7.151, 10.132], [10.15, 7.222, 5.637], [4.72, 3.817, 9.606], [7.643, 7.976, 5.715], [10.403, 5.903, 9.2], [6.54, 6.491, 7.513], [8.519, 3.264, 5.345], [4.714, 10.047, 10.384], [2.665, 8.372, 10.036], [5.299, 6.483, 8.525], [2.772, 0.63, 7.316], [7.049, 5.246, 11.887], [9.372, 9.288, 11.621], [7.267, 3.893, 7.568], [9.726, 9.904, 8.786], [1.903, 6.052, 13.492], [4.418, 3.445, 8.017], [9.18, 8.419, 6.142], [9.658, 9.838, 5.466], [4.358, 3.107, 6.446], [4.987, 6.878, 5.434], [2.139, 1.494, 8.544], [3.424, 3.634, 12.27], [1.559, 10.446, 6.474], [2.367, 0.576, 11.096], [0.732, 6.16, 6.206], [6.57, 6.749, 5.925], [5.124, 7.967, 9.092], [3.713, 6.039, 6.097], [9.44, 8.628, 7.761], [3.912, 6.239, 7.701], [5.897, 3.105, 10.534], [3.97, 9.074, 9.326], [5.529, 8.066, 12.092], [8.556, 4.02, 8.522], [9.779, 0.637, 7.71], [5.87, 7.214, 14.739], [2.062, 6.985, 12.165], [2.232, 6.563, 5.704], [0.349, 2.019, 10.481], [5.305, 5.341, 9.638], [0.473, 8.953, 11.76], [8.631, 3.258, 9.954], [1.426, 7.886, 10.99], [7.074, 5.351, 5.274], [8.817, 5.601, 8.845], [9.842, 3.706, 12.324], [9.993, 3.36, 6.037], [0.405, 4.596, 10.035], [1.602, 0.262, 13.685], [3.708, 4.437, 5.749], [0.723, 10.06, 9.394], [3.584, 1.677, 6.357], [3.421, 3.673, 10.612], [7.146, 3.866, 5.943], [4.906, 4.118, 12.787], [6.347, 0.98, 15.035], [8.833, 9.736, 10.115], [2.768, 0.625, 12.664], [5.812, 2.971, 5.713], [2.387, 3.393, 18.386], [0.727, 6.775, 23.673], [7.731, 6.774, 23.666], [4.23, 0.156, 22.195], [5.979, 2.82, 23.296], [7.73, 0.157, 22.197], [5.98, 4.291, 21.903], [9.482, 6.819, 21.71], [9.479, 2.82, 23.302], [5.563, 5.957, 17.805], [0.709, 10.052, 17.866], [7.709, 0.394, 20.123], [7.869, 9.621, 18.502], [5.981, 6.818, 21.71], [9.48, 4.291, 21.912], [4.389, 6.54, 15.956], [9.663, 6.314, 17.636], [4.23, 5.545, 20.044], [10.428, 10.458, 14.645], [7.73, 5.405, 22.192], [7.726, 3.968, 23.723], [9.802, 8.854, 18.852], [0.73, 5.407, 22.198], [5.966, 1.736, 19.449], [2.622, 0.527, 17.964], [7.541, 8.397, 16.967], [9.532, 2.411, 16.524], [2.62, 1.773, 19.57], [0.385, 5.992, 14.082], [4.364, 2.905, 19.842], [2.476, 1.571, 21.713], [2.479, 9.544, 21.912], [9.215, 1.927, 19.67], [7.542, 2.898, 19.668], [0.705, 0.808, 19.828], [0.728, 0.158, 22.198], [5.982, 1.568, 21.712], [4.272, 4.26, 18.201], [2.476, 6.822, 21.714], [5.598, 2.753, 17.652], [4.23, 5.406, 22.194], [0.182, 3.897, 15.774], [4.231, 6.772, 23.668], [4.194, 0.387, 20.044], [9.479, 9.542, 21.906], [4.23, 3.965, 23.721], [5.98, 10.472, 18.067], [5.98, 9.54, 21.906], [6.049, 6.674, 19.587], [4.394, 8.53, 16.644], [7.79, 5.642, 20.052], [0.729, 1.525, 23.673], [0.291, 8.99, 16.115], [9.341, 6.913, 19.51], [2.48, 2.819, 23.298], [0.76, 5.995, 19.88], [7.728, 9.216, 23.723], [0.726, 9.217, 23.724], [7.506, 8.083, 19.695], [9.023, 0.796, 17.923], [2.654, 6.945, 19.555], [2.478, 8.07, 23.3], [4.23, 9.214, 23.722], [0.73, 3.968, 23.726], [0.515, 0.978, 16.347], [7.73, 1.525, 23.672], [2.071, 8.642, 18.648], [4.229, 1.523, 23.667], [2.48, 4.292, 21.909], [9.479, 1.571, 21.716], [5.98, 8.068, 23.296], [9.479, 8.069, 23.296], [5.986, 3.103, 15.496], [2.839, 5.992, 17.781], [0.865, 4.85, 17.636], [2.909, 6.544, 14.656], [4.042, 9.586, 18.333], [6.204, 9.346, 15.575], [4.457, 8.062, 19.588], [7.686, 0.942, 13.488], [8.411, 9.544, 14.733], [4.375, 4.492, 16.071], [6.501, 10.469, 12.274], [3.278, 2.152, 12.893], [9.476, 4.432, 14.161], [3.997, 10.083, 12.906], [8.067, 3.595, 15.724], [9.352, 1.697, 14.575], [6.998, 6.949, 12.89], [10.047, 3.213, 18.374], [8.303, 6.054, 14.335], [7.129, 2.877, 13.027], [9.17, 7.522, 15.797], [2.301, 4.557, 12.938]]}, "structure_after_r2SCAN": {"cell_angstrom": [10.5, 10.5, 29.0], "elements": "Si Si Si Si O Si O O O O O O O O Si O Si O O O O Si Si O Si O Si Si O Si O Si O O Si O O Si Si O Si O O O Si O Si O O O O O O O O Si O O O Si O O O O O O Si O O O Si O O O O Hf Hf Hf O O Hf O Hf O Hf O O Hf O O Hf Hf O O Hf Hf O O Hf Hf O O O O Hf O O Hf O Hf O O Hf O O O O O O O Hf O O O O Hf Hf O O O O O Hf Hf O O O O O O O O Hf Hf Gd O Gd O Zr Gd O Zr O O O O Zr O O O Zr O O O Gd O", "tags": "1011010101001010100110011001000000101001000111001101111100101101010111101222222221111221111221211111112211122121212122121112112122111222121222221111111111111111111111", "positions_angstrom": [[5.31, 9.762, 11.763], [0.029, 0.477, 6.265], [6.363, 3.924, 11.855], [1.411, 0.966, 9.893], [0.359, 4.674, 5.626], [10.103, 3.416, 10.711], [9.82, 3.483, 7.648], [9.477, 0.236, 12.482], [0.684, 6.24, 7.836], [8.502, 8.182, 12.249], [0.181, 1.954, 5.614], [3.672, 9.9, 7.918], [0.246, 7.199, 10.1], [10.15, 7.222, 5.637], [4.7, 3.83, 9.588], [7.643, 7.976, 5.715], [10.398, 5.929, 9.19], [6.54, 6.491, 7.513], [8.519, 3.264, 5.345], [4.763, 10.142, 10.289], [2.685, 8.434, 10.017], [5.299, 6.483, 8.525], [2.772, 0.63, 7.316], [7.084, 5.352, 11.694], [9.414, 9.359, 11.622], [7.267, 3.893, 7.568], [9.726, 9.904, 8.786], [1.871, 6.142, 13.417], [4.418, 3.445, 8.017], [9.18, 8.419, 6.142], [9.658, 9.838, 5.466], [4.358, 3.107, 6.446], [4.987, 6.878, 5.434], [2.139, 1.494, 8.544], [3.459, 3.736, 12.261], [1.559, 10.446, 6.474], [2.426, 0.626, 11.08], [0.732, 6.16, 6.206], [6.57, 6.749, 5.925], [5.138, 7.974, 9.086], [3.713, 6.039, 6.097], [9.44, 8.628, 7.761], [3.912, 6.239, 7.701], [5.892, 3.121, 10.496], [4.001, 9.096, 9.31], [5.597, 8.195, 11.933], [8.556, 4.02, 8.522], [9.779, 0.637, 7.71], [5.831, 7.374, 14.56], [2.108, 6.98, 12.05], [2.232, 6.563, 5.704], [0.369, 2.031, 10.461], [5.286, 5.348, 9.636], [0.503, 8.968, 11.765], [8.639, 3.256, 9.948], [1.439, 7.924, 10.938], [7.074, 5.351, 5.274], [8.817, 5.601, 8.845], [9.897, 3.765, 12.249], [9.993, 3.36, 6.037], [0.429, 4.614, 9.983], [1.744, 0.33, 13.656], [3.708, 4.437, 5.749], [0.72, 10.068, 9.41], [3.584, 1.677, 6.357], [3.412, 3.731, 10.609], [7.146, 3.866, 5.943], [4.964, 4.248, 12.719], [6.375, 1.206, 14.832], [8.834, 9.724, 10.113], [2.89, 0.714, 12.626], [5.812, 2.971, 5.713], [2.431, 3.658, 18.167], [0.751, 7.086, 23.416], [7.754, 7.086, 23.409], [4.254, 0.467, 21.938], [6.003, 3.132, 23.039], [7.754, 0.469, 21.94], [6.004, 4.602, 21.646], [9.506, 7.131, 21.453], [9.503, 3.131, 23.046], [5.581, 6.216, 17.592], [0.739, 10.27, 17.677], [7.728, 0.659, 19.876], [7.873, 9.879, 18.246], [6.005, 7.13, 21.453], [9.504, 4.603, 21.655], [4.352, 6.767, 15.81], [9.66, 6.572, 17.43], [4.261, 5.825, 19.816], [10.509, 10.664, 14.51], [7.754, 5.717, 21.936], [7.75, 4.279, 23.466], [9.805, 9.11, 18.627], [0.754, 5.719, 21.942], [5.992, 2.006, 19.214], [2.647, 0.785, 17.753], [7.518, 8.631, 16.749], [9.591, 2.602, 16.356], [2.645, 2.04, 19.33], [0.322, 6.136, 13.921], [4.388, 3.168, 19.622], [2.5, 1.883, 21.456], [2.502, 9.855, 21.655], [9.233, 2.171, 19.436], [7.577, 3.15, 19.404], [0.738, 1.043, 19.62], [0.752, 0.469, 21.942], [6.005, 1.879, 21.456], [4.303, 4.515, 18.002], [2.5, 7.134, 21.458], [5.606, 3.002, 17.448], [4.254, 5.718, 21.937], [0.209, 4.077, 15.58], [4.255, 7.084, 23.412], [4.217, 0.672, 19.815], [9.503, 9.854, 21.65], [4.254, 4.277, 23.464], [5.995, 10.732, 17.838], [6.004, 9.852, 21.649], [6.073, 6.965, 19.35], [4.37, 8.768, 16.444], [7.803, 5.938, 19.817], [0.753, 1.837, 23.417], [0.322, 9.202, 15.944], [9.355, 7.195, 19.285], [2.503, 3.131, 23.042], [0.784, 6.29, 19.659], [7.752, 9.528, 23.466], [0.75, 9.529, 23.467], [7.52, 8.363, 19.451], [9.049, 1.029, 17.703], [2.685, 7.218, 19.332], [2.502, 8.382, 23.043], [4.254, 9.526, 23.466], [0.754, 4.279, 23.469], [0.574, 1.191, 16.184], [7.754, 1.836, 23.416], [2.095, 8.901, 18.444], [4.253, 1.835, 23.411], [2.504, 4.604, 21.653], [9.503, 1.882, 21.459], [6.004, 8.38, 23.039], [9.502, 8.38, 23.039], [5.98, 3.334, 15.266], [2.888, 6.273, 17.578], [0.896, 5.117, 17.387], [2.818, 6.72, 14.588], [4.068, 9.857, 18.12], [6.15, 9.57, 15.327], [4.474, 8.328, 19.362], [7.789, 1.119, 13.371], [8.468, 9.861, 14.626], [4.36, 4.738, 15.905], [6.628, 10.598, 12.143], [3.378, 2.244, 12.87], [9.435, 4.532, 14.019], [4.159, 10.214, 12.855], [8.095, 3.731, 15.605], [9.455, 1.931, 14.394], [6.972, 7.017, 12.77], [10.124, 3.431, 18.179], [8.211, 6.12, 14.215], [7.222, 3.073, 12.937], [9.155, 7.72, 15.559], [2.34, 4.627, 12.975]]}, "run_times": ["melt and quench of 2 cells with the learned potential PET-MAD, 64 runs (166 atoms): 2,068 to 4,930 s each on 4 vCPUs (AMD EPYC, Intel Xeon).", "r²SCAN relaxation in VASP, 128 runs (166 atoms): 1,004 to 11,550 s each on 16 vCPUs (AMD EPYC, Intel Xeon).", "HSE06 single point in VASP, 4 runs (166 atoms): 1,607 to 2,056 s each on 16 vCPUs (AMD EPYC, Intel Xeon)."]}